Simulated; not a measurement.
{"material": "amorphous SiO₂/largely crystalline HfO₂ with an oxide layer of 75% Po and 25% Lu", "family": "dipole layers between amorphous silica and largely crystalline hafnia", "design": {"dopant": "Lu", "codopant": "Po", "share": 75}, "added_cations_1e14_per_cm2": {"Lu": 1.81, "Po": 5.44}, "method": "Learned potentials made this structure. NEP89 quenched the two films, and PET-MAD relaxed them, and then, with every mass set to 25 u, melted the middle of the stack at 5000 K, held it at 3200 K for 4.5 ps, cooled it to 1400 K in 9 ps and then to 100 K, and relaxed it. r²SCAN at 500 eV (PAW, Γ point, dipole correction) then relaxed it for up to 12 steps, towards 0.12 eV/Å. Atoms tagged 0 stayed where the potentials put them, and those tagged 2 moved as one body. The undoped stacks' and crystalline oxides' values were calculated beforehand in the DFT code, with the same PAW files. A threshold shift is the vacuum step of a blank, which is the same stack with a layer of HfO₂, less this stack's.", "check_against_measurements": "This method missed its check: for six elements, differences between mean shifts were 0.32 V off, where 0.25 was allowed and predicting no change gives 0.44. That supports a large change's direction, and not its size. The other quantities are unchecked. No measured shift was compared for Lu. No measured shift was compared for Po.", "limits": "There is no silicon channel, gate metal or fixed charge, and the layer was put at the interface by hand. The potentials have no explicit long-range electrostatics. PET-MAD's energies favour large dipoles more than r²SCAN's do, so it probably exaggerates differences between layers. The slab's free faces can set its gap. The melt's height is fixed by an assumed volume for each oxide, which the added thickness mostly repeats.", "note": "This is one small glass. Its step scatters from glass to glass by 0.6 to 1.2 V, depending on the layer, so only the mean of many is a prediction. A state's shares are as the DFT code divides it among the atoms, and another division would give other shares.", "zero_of_the_shifts": "The blank only adds HfO₂ to HfO₂, which should shift nothing, yet its vacuum step lies 0.26 ± 0.05 V from that of the stack with no layer, for an unknown cause. So the zero of these shifts is unsure by about that much, and those from the blank were mostly more negative than the measured ones.", "threshold_shift_of_all_cells_V": {"mean": -0.796, "standard_error": 0.071, "cells": 125, "mean_from_the_stack_with_no_layer": -0.527}, "r2SCAN": {"vacuum_step_hafnia_less_silica_eV": -0.863, "slab_gap_eV": 2.754, "highest_filled_state_shares": {"O": 0.94, "Si": 0.0, "Hf": 0.05, "Po": 0.0, "Lu": 0.0}, "lowest_empty_state_shares": {"O": 0.45, "Si": 0.01, "Hf": 0.02, "Po": 0.5, "Lu": 0.01}, "threshold_shift_V": -0.088, "largest_force_left_eV_per_angstrom": 0.049, "dopants": {"Lu": {"effective_coordination_number": 5.98, "oxygen_bond_angstrom": 2.239, "share_of_its_oxygens_on_Si": 0.09, "share_of_its_oxygens_on_Hf": 0.73}, "Po": {"effective_coordination_number": 3.58, "oxygen_bond_angstrom": 2.084, "share_of_its_oxygens_on_Si": 0.4, "share_of_its_oxygens_on_Hf": 0.4}}, "Si_O_Si_bridges": 41, "oxygens_on_one_Si": 14, "O_O_bonds": 0}, "structure_from_the_learned_potentials": {"cell_angstrom": [10.5, 10.5, 29.0], "elements": "O O O O Si O O Si O O O Si O O Si O O Si O O O O O O O O O O Si O Si O Si O O Si O Si O O O O Si O Si O O Si O O Si Si Si O O Si O O O O O Si Si O Si Si O Si Si Si O O O O O O O O O O Hf Hf Hf Hf Hf O Hf O O Hf Hf O O O O O O O O Hf O O O Hf Hf O Hf O O Hf Hf O Hf O O Hf O O O O O O Hf O O Hf Hf Hf O O Hf Hf Hf O Hf O O O O O O O O O Po O Po Po O Po O O O O Lu O Lu O O Po O O O O O O Po", "tags": "01000010101100001000110010110110011101110110101010101000111111100011011021212121222121112212122222112212122111122221211112211211211122221111122111111111111111111111111", "positions_angstrom": [[1.927, 1.31, 7.488], [8.025, 3.515, 18.614], [3.949, 4.829, 5.717], [0.362, 1.265, 5.367], [1.901, 1.433, 5.855], [4.692, 8.739, 5.233], [4.488, 4.024, 14.244], [2.369, 4.428, 5.847], [5.416, 2.704, 10.104], [0.579, 6.617, 7.291], [3.456, 7.386, 11.412], [7.364, 6.033, 10.878], [9.398, 4.539, 7.068], [5.057, 4.369, 7.918], [8.849, 8.543, 5.913], [2.846, 0.21, 5.341], [0.06, 10.308, 11.905], [0.757, 1.27, 8.605], [10.086, 7.746, 5.192], [2.122, 8.178, 5.712], [1.088, 8.367, 15.8], [0.776, 7.749, 11.905], [7.41, 8.107, 5.28], [7.438, 3.297, 8.293], [5.143, 9.018, 16.343], [5.612, 6.641, 6.527], [4.903, 7.886, 9.326], [1.847, 1.764, 12.025], [5.364, 5.053, 6.487], [2.144, 4.329, 10.774], [5.926, 2.111, 11.557], [6.166, 9.104, 7.351], [8.04, 3.655, 6.816], [1.832, 4.148, 13.712], [0.073, 5.123, 9.401], [8.565, 8.266, 9.084], [9.86, 1.13, 7.8], [1.601, 7.08, 14.997], [8.765, 8.723, 12.596], [0.546, 2.627, 9.45], [2.357, 2.89, 5.294], [7.889, 6.906, 9.607], [10.032, 8.759, 11.598], [6.804, 4.389, 6.006], [0.598, 3.938, 10.397], [1.598, 4.3, 7.303], [5.621, 9.152, 11.486], [5.981, 8.136, 6.043], [5.948, 6.647, 11.495], [1.528, 5.65, 5.092], [6.422, 10.13, 10.43], [9.491, 1.085, 6.213], [6.108, 3.789, 9.077], [8.904, 10.156, 5.761], [3.611, 9.394, 7.539], [0.962, 7.053, 5.774], [7.755, 1.769, 15.052], [2.556, 9.714, 11.954], [9.865, 8.551, 9.995], [1.354, 0.252, 9.744], [6.749, 4.756, 10.157], [1.121, 2.904, 16.816], [4.942, 7.748, 10.936], [8.875, 8.168, 7.487], [4.966, 9.235, 8.43], [0.256, 5.11, 7.806], [4.617, 1.349, 12.228], [2.297, 8.112, 12.267], [3.306, 9.262, 5.939], [1.506, 0.345, 11.366], [5.25, 0.015, 9.363], [8.444, 2.309, 5.993], [2.474, 6.589, 23.846], [4.247, 0.516, 17.927], [2.47, 1.34, 23.849], [7.587, 9.475, 9.565], [5.972, 9.029, 23.904], [2.518, 7.721, 19.422], [4.219, 1.379, 21.894], [7.624, 8.809, 17.616], [9.473, 5.218, 22.374], [4.222, 2.632, 23.478], [0.723, 7.881, 23.476], [6.346, 3.177, 14.71], [7.721, 7.882, 23.476], [7.418, 5.854, 17.995], [0.467, 7.574, 19.696], [9.242, 0.131, 20.272], [7.721, 1.382, 21.894], [0.722, 2.631, 23.477], [9.274, 5.135, 18.308], [2.473, 9.03, 23.908], [0.952, 1.455, 17.568], [0.724, 4.103, 22.088], [0.718, 1.38, 21.892], [2.472, 3.78, 23.906], [9.471, 6.586, 23.846], [7.719, 6.631, 21.891], [5.54, 6.332, 15.475], [0.717, 0.688, 19.445], [5.97, 6.588, 23.846], [9.472, 3.777, 23.899], [2.488, 0.036, 20.262], [2.474, 10.468, 22.379], [1.132, 3.795, 19.883], [5.972, 1.339, 23.849], [5.972, 5.218, 22.375], [6.726, 9.798, 14.152], [9.933, 5.279, 20.132], [6.114, 4.274, 18.563], [4.227, 1.254, 19.766], [7.722, 9.354, 22.088], [5.972, 10.468, 22.378], [9.473, 9.026, 23.9], [5.973, 3.78, 23.903], [8.011, 1.864, 19.814], [4.22, 6.629, 21.889], [6.556, 3.051, 12.657], [10.051, 2.441, 19.84], [8.017, 7.32, 15.765], [5.688, 5.269, 20.264], [4.222, 4.102, 22.089], [4.222, 7.88, 23.476], [0.533, 4.056, 17.918], [5.664, 3.646, 16.651], [7.722, 2.632, 23.477], [6.266, 7.303, 17.145], [3.945, 4.775, 16.03], [4.222, 9.352, 22.09], [2.485, 5.227, 20.28], [7.513, 9.215, 19.578], [4.182, 6.694, 19.742], [9.474, 10.468, 22.376], [0.726, 9.354, 22.09], [2.472, 5.217, 22.376], [7.722, 4.104, 22.087], [7.699, 4.725, 14.659], [10.363, 6.781, 17.942], [5.991, 0.001, 20.328], [9.044, 8.036, 20.009], [5.817, 2.543, 19.592], [9.472, 1.336, 23.849], [0.721, 6.629, 21.892], [5.735, 7.936, 19.155], [7.163, 6.598, 14.075], [7.637, 0.635, 18.36], [10.269, 4.327, 13.82], [3.213, 9.511, 16.996], [2.582, 6.193, 15.884], [8.517, 0.22, 13.69], [0.263, 6.256, 14.477], [5.263, 1.31, 15.093], [7.0, 0.902, 11.228], [10.22, 3.764, 11.721], [6.87, 0.184, 16.427], [2.96, 10.411, 15.221], [9.75, 8.548, 16.782], [2.647, 3.357, 16.576], [8.319, 5.882, 12.14], [4.628, 10.381, 13.869], [4.648, 5.786, 17.895], [0.115, 3.08, 15.546], [0.42, 9.356, 18.582], [2.552, 7.662, 13.778], [2.507, 2.451, 19.634], [8.979, 10.068, 15.516], [3.104, 3.413, 12.354]]}, "structure_after_r2SCAN": {"cell_angstrom": [10.5, 10.5, 29.0], "elements": "O O O O Si O O Si O O O Si O O Si O O Si O O O O O O O O O O Si O Si O Si O O Si O Si O O O O Si O Si O O Si O O Si Si Si O O Si O O O O O Si Si O Si Si O Si Si Si O O O O O O O O O O Hf Hf Hf Hf Hf O Hf O O Hf Hf O O O O O O O O Hf O O O Hf Hf O Hf O O Hf Hf O Hf O O Hf O O O O O O Hf O O Hf Hf Hf O O Hf Hf Hf O Hf O O O O O O O O O Po O Po Po O Po O O O O Lu O Lu O O Po O O O O O O Po", "tags": "01000010101100001000110010110110011101110110101010101000111111100011011021212121222121112212122222112212122111122221211112211211211122221111122111111111111111111111111", "positions_angstrom": [[1.927, 1.31, 7.488], [7.914, 3.94, 18.46], [3.949, 4.829, 5.717], [0.362, 1.265, 5.367], [1.901, 1.433, 5.855], [4.692, 8.739, 5.233], [4.451, 4.376, 14.083], [2.369, 4.428, 5.847], [5.37, 2.761, 10.068], [0.579, 6.617, 7.291], [3.469, 7.468, 11.483], [7.373, 6.082, 10.851], [9.398, 4.539, 7.068], [5.057, 4.369, 7.918], [8.849, 8.543, 5.913], [2.846, 0.21, 5.341], [0.057, 10.428, 11.889], [0.757, 1.27, 8.605], [10.086, 7.746, 5.192], [2.122, 8.178, 5.712], [1.0, 8.748, 15.714], [0.781, 7.888, 11.896], [7.41, 8.107, 5.28], [7.438, 3.297, 8.293], [4.906, 9.412, 16.154], [5.612, 6.641, 6.527], [4.885, 7.9, 9.342], [1.831, 1.88, 12.054], [5.364, 5.053, 6.487], [2.149, 4.37, 10.665], [5.858, 2.185, 11.525], [6.166, 9.104, 7.351], [8.04, 3.655, 6.816], [1.792, 4.555, 13.521], [0.032, 5.141, 9.39], [8.557, 8.332, 9.077], [9.86, 1.13, 7.8], [1.507, 7.404, 15.002], [8.742, 8.888, 12.578], [0.523, 2.64, 9.428], [2.357, 2.89, 5.294], [7.834, 6.994, 9.586], [10.018, 8.882, 11.594], [6.804, 4.389, 6.006], [0.588, 3.956, 10.366], [1.598, 4.3, 7.303], [5.66, 9.171, 11.484], [5.981, 8.136, 6.043], [5.938, 6.649, 11.492], [1.528, 5.65, 5.092], [6.418, 10.176, 10.425], [9.491, 1.085, 6.213], [6.116, 3.818, 9.065], [8.904, 10.156, 5.761], [3.611, 9.394, 7.539], [0.962, 7.053, 5.774], [7.724, 2.077, 14.876], [2.58, 9.843, 11.927], [9.852, 8.624, 9.994], [1.381, 0.302, 9.758], [6.788, 4.795, 10.122], [1.049, 3.243, 16.633], [4.948, 7.781, 10.952], [8.875, 8.168, 7.487], [4.966, 9.235, 8.43], [0.256, 5.11, 7.806], [4.556, 1.464, 12.217], [2.298, 8.26, 12.265], [3.306, 9.262, 5.939], [1.511, 0.466, 11.377], [5.233, 0.025, 9.36], [8.444, 2.309, 5.993], [2.33, 7.013, 23.654], [4.122, 0.96, 17.741], [2.326, 1.764, 23.657], [7.6, 9.569, 9.545], [5.827, 9.453, 23.712], [2.409, 8.175, 19.208], [4.075, 1.803, 21.702], [7.453, 9.223, 17.424], [9.328, 5.642, 22.182], [4.078, 3.056, 23.286], [0.579, 8.305, 23.284], [6.276, 3.475, 14.585], [7.576, 8.306, 23.284], [7.297, 6.283, 17.85], [0.382, 7.912, 19.56], [9.096, 0.54, 20.092], [7.577, 1.806, 21.702], [0.578, 3.055, 23.285], [9.154, 5.542, 18.092], [2.328, 9.454, 23.716], [0.926, 1.799, 17.402], [0.579, 4.527, 21.896], [0.574, 1.805, 21.7], [2.328, 4.205, 23.714], [9.326, 7.01, 23.654], [7.575, 7.056, 21.699], [5.48, 6.738, 15.263], [0.584, 1.074, 19.296], [5.826, 7.012, 23.654], [9.328, 4.201, 23.707], [2.373, 0.466, 20.068], [2.33, 10.892, 22.187], [0.989, 4.198, 19.69], [5.827, 1.763, 23.657], [5.828, 5.642, 22.183], [6.718, 10.04, 14.131], [9.797, 5.691, 19.924], [6.013, 4.69, 18.411], [4.107, 1.687, 19.595], [7.577, 9.779, 21.896], [5.828, 10.892, 22.186], [9.328, 9.45, 23.708], [5.828, 4.204, 23.711], [7.881, 2.285, 19.648], [4.076, 7.053, 21.697], [6.48, 3.208, 12.554], [9.926, 2.843, 19.638], [8.023, 7.603, 15.672], [5.538, 5.688, 20.079], [4.077, 4.527, 21.897], [4.077, 8.304, 23.284], [0.39, 4.394, 17.69], [5.575, 4.022, 16.498], [7.578, 3.056, 23.285], [6.126, 7.702, 16.993], [3.87, 5.144, 15.867], [4.078, 9.777, 21.898], [2.3, 5.692, 20.072], [7.384, 9.628, 19.409], [4.031, 7.101, 19.557], [9.329, 10.892, 22.184], [0.582, 9.778, 21.898], [2.328, 5.642, 22.184], [7.577, 4.528, 21.895], [7.65, 5.007, 14.567], [10.336, 7.131, 17.782], [5.853, 0.412, 20.134], [8.947, 8.456, 19.739], [5.706, 2.964, 19.431], [9.328, 1.76, 23.657], [0.577, 7.053, 21.7], [5.575, 8.352, 18.956], [7.187, 6.908, 13.997], [7.523, 1.052, 18.198], [10.221, 4.649, 13.699], [2.995, 10.029, 16.863], [2.484, 6.548, 15.924], [8.467, 0.47, 13.624], [0.206, 6.55, 14.47], [5.205, 1.616, 14.993], [6.94, 0.973, 11.229], [10.242, 3.787, 11.71], [6.794, 0.562, 16.294], [2.8, 10.891, 15.058], [9.65, 8.9, 16.718], [2.57, 3.723, 16.389], [8.369, 6.013, 12.085], [4.55, 10.579, 13.91], [4.558, 6.185, 17.706], [0.096, 3.331, 15.308], [0.336, 9.754, 18.442], [2.525, 7.934, 13.806], [2.407, 2.909, 19.466], [8.996, 10.445, 15.434], [3.036, 3.578, 12.316]]}, "run_times": ["melt and quench of 2 cells with the learned potential PET-MAD, 64 runs (167 atoms): 2,198 to 5,566 s each on 4 vCPUs (AMD EPYC, Intel Xeon).", "r²SCAN relaxation, 126 runs (167 atoms): 464 to 2,508 s each on 16 vCPUs (AMD EPYC, Intel Xeon).", "HSE06 single point, 4 runs (167 atoms): 649 to 1,400 s each on 16 vCPUs (AMD EPYC, Intel Xeon)."]}